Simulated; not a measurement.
{"formula": "Ag4InAl2", "space_group": "P3m1", "property": "orbital make-up of the electronic states", "method": {"name": "r²SCAN, with Löwdin's projections of the states", "program": "our DFT code", "known_error": "In our tests on 61 crystals, our DFT code and VASP agreed within 0.05 eV on a centre and 1 point on a share nine times in ten, but another choice of orbitals often changes a share by 10 to 60% of itself, and typically moves a centre by 0.1 eV, or by 0.3 for an early metal's d and 0.7 for a metal's p."}, "notes": ["Our DFT code projects the states on free atoms' orbitals, made orthogonal by Löwdin's method, and our own script averages over energy, so counts and shares are approximate.", "A shell's centre is the mean energy of the middle 80% of its filled states, over all its element's atoms, and its marks are the means around their 10% and 90% points. Its count includes its share of the bonds, so a formally empty shell has one too.", "Energies are from the Fermi level, and states are counted down to −12 eV, or −17 for In 5s, In 5p and Al 3p. A shell may have gaps between its marks, so its centre is a mean and needn't be a level. Weight in a distant band can pull a mark far out, and the centre too.", "Densities of states are of both spins, and are converged to about 5%, except beside narrow peaks and in dips. Those at the Fermi level are averaged over about 0.1 eV, so beside a steep edge they take in its tail.", "The rest of the states lies in shells that aren't named, such as most elements' outer s, or in no orbital, as between the atoms. Most metals' empty p shells aren't projected on, so their neighbours' counts and shares take in part of that weight.", "These states are calculated without spin–orbit coupling, which would split In 5p."], "values": {"filled_shells": {"Ag 4d": {"electrons_per_atom": 9.8, "centre_eV": -5.38, "lower_mark_eV": -6.5, "upper_mark_eV": -4.0}, "In 5s": {"electrons_per_atom": 1.2, "centre_eV": -5.71, "lower_mark_eV": -9.8, "upper_mark_eV": -1.1}, "In 5p": {"electrons_per_atom": 2.3, "centre_eV": -4.18, "lower_mark_eV": -8.5, "upper_mark_eV": -0.8}, "Al 3p": {"electrons_per_atom": 2.4, "centre_eV": -3.97, "lower_mark_eV": -7.9, "upper_mark_eV": -0.7}}, "states_at_the_fermi_level_per_eV_per_atom": 0.27, "mean_states_per_eV_per_atom_in_ranges_from_the_fermi_level": {"−1.5 to 0 eV": 0.28, "−0.3 to 0 eV": 0.24, "0 to 0.3 eV": 0.3, "0 to 1.5 eV": 0.28}, "shares_at_the_fermi_level_percent": {"Al 3p": 30, "In 5p": 17, "Ag 4d": 10, "In 5s": 6, "the rest": 37}, "states_at_the_fermi_level_per_eV_per_atom_of_its_element": {"Ag 4d": 0.047, "In 5s": 0.11, "In 5p": 0.31, "Al 3p": 0.28}}, "structure": {"cell": {"a": 3.002, "c": 15.881}, "sites": [["Ag", "1a", 0, 0, 0], ["Ag", "1a", 0, 0, 0.2691], ["Ag", "1b", "1/3", "2/3", 0.4158], ["Ag", "1b", "1/3", "2/3", 0.7286], ["In", "1c", "2/3", "1/3", 0.571], ["Al", "1c", "2/3", "1/3", 0.1363], ["Al", "1c", "2/3", "1/3", 0.8632]], "relaxed_in": "r²SCAN", "starting_structure": "a calculated one from the Alexandria database"}, "ground_state": {"method": "r²SCAN", "program": "our DFT code", "energy_above_hull_meV_per_atom": 63, "magnetic_order": "none"}, "notes_on_the_results": {"notes": ["Within 1.5 eV of the Fermi level the density of states, per eV and atom and averaged over about 0.1 eV, is highest (0.33) at −0.85 eV. Within 1.5 eV of the Fermi level it is lowest (0.23) at −0.20 eV.", "The remaining notes are on the crystal's structure and ground state.", "The crystal's relaxation began in space group Cm with 7 atoms in the primitive cell, and ended within 0.03 Å of the higher symmetry of space group P3m1."]}, "run_times": {"this_property": ["Our DFT code, r²SCAN single point with density of states (7 atoms, 588 k-points, 3,125-point k-mesh for the density of states): 47 s on 16 vCPUs (AMD EPYC)."]}}